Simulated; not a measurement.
{"layers_of": "CHC", "formula": "C2H", "series": "Only the coverage changes.", "face": "Al₃Ti(110)", "about": "Part of a network of reactions for the thermal atomic layer deposition of Al3Ti on itself. The slab was cut from the crystal at rev-vdW-DF2's lattice (a = 3.833, c = 8.610 Å), and is 8.1 Å thick, with its lowest 57% of atoms held and Al outermost. In rev-vdW-DF2 it had the lowest surface energy of 23 endings of 9 low-index faces that aren't polar, each in its smallest cell, at chemical potentials midway between those of the film's equilibria with its two neighbouring solids. In rev-vdW-DF2's tests of this slab with Cl, CO and an adatom, a finer k-mesh than the energies' moved an energy of adsorption by up to 0.03 eV (1.9%), a wider cell (where the site was the same) by 0.007 eV (0.5%), and more held layers by 0.07 eV (4.5%), where the percentages are of those energies' mean size.", "method": "Plane-wave PAW DFT in our DFT code. rev-vdW-DF2 made the structures and vibrations, from starts that learned potentials proposed, and r²SCAN+rVV10, optB88-vdW and RPBE are single points on those structures. optB88-vdW is close kin to rev-vdW-DF2, so their agreement shows little. RPBE has no dispersion, so it binds large fragments too weakly, to the slab and to each other. A star marks what is adsorbed. Energies are electronic, with no zero-point energy unless they say so. PET-MAD ran with D3 dispersion. The slab is Al66Ti18, with its lowest 48 atoms held, in a cell of 1.40 nm² by 27.5 Å, with a dipole correction. Its k-mesh is 2×2 shifted for structures and 3×3 shifted for energies, which are extrapolated from a Gaussian smearing of 0.2 eV. Each energy had a search for lower electronic states. rev-vdW-DF2's also tested for a magnet, and the other methods have spin only where it found one. Each layer is the lowest that was found with every copy whole and touching the slab, and with no atom of the slab over about 1.8 Å from its site. It has to repeat with the cell, so an order that doesn't fit is missed. Copies may not come within bonding distance, of about 1.25 single bonds, except by metal, Si or B atoms, or as bare P. Nothing here tests a layer against breaking up, or against a compound of the film.", "known_errors": ["Against 9 binding energies of H, O and small molecules on Ru, Rh and Ir, derived from measurements, the mean absolute error was 0.33 eV (29% of the mean size) in rev-vdW-DF2, 0.49 (43%) in r²SCAN+rVV10, 0.33 (29%) in optB88-vdW and 0.29 (25%) in RPBE. In rev-vdW-DF2, all of them were too strong. RPBE's error is mostly that of NH₃ and two alkanes, which it binds too weakly or not at all. In rev-vdW-DF2, 7 differences between them of over 0.2 eV (0.61 on average) were 25% off, and 100% had the right sign. So rev-vdW-DF2 missed our pass mark (0.2 eV and 25%, with differences under 50% off and 85% right in sign). Trends between faces are barely tested. No measured case had a halogen, a precursor or a large ligand, or was on Mo or a compound.", "Against the 7 densest layers seen in vacuum on Ru and Rh, the mean absolute error was 0.10 of a layer (17% of the mean size) in rev-vdW-DF2, 0.14 (23%) in r²SCAN+rVV10, 0.10 (17%) in optB88-vdW and 0.08 (14%) in RPBE. Ours end where one more molecule binds by under 30 kT, partly at assumed temperatures, and Cl's and Br's were 56% and 31% too dense in rev-vdW-DF2, though slow sticking may limit the measured ones. Against 2 measured falls of binding with coverage on Ru, the mean absolute error was 0.18 eV (41% of the mean size) in rev-vdW-DF2, 0.15 (34%) in r²SCAN+rVV10, 0.18 (40%) in optB88-vdW and 0.07 (16%) in RPBE. So rev-vdW-DF2 met our pass mark (20% in the layers, and 0.2 eV and 50% in the falls). No measured case was of a large ligand, or on Mo or a compound.", "For 42 random fragments and faces, a search twice as long from another seed differed by 0.010 eV a copy on average over 216 counts (4% of their mean change with coverage), and 0.24 at worst, where no atom of the slab had moved by over 0.8 Å. Where one had, it was 0.037 eV a copy on average over 69 counts (11% of their mean change with coverage), and 0.23 at worst.", "In 54 random cases with no spin in the narrower cells, VASP's r²SCAN+rVV10 gave the changes in a copy's mean energy with coverage within 0.011 eV of this program's on average (2.4% of their mean size), and 0.05 eV at worst."], "search": "At each count the learned potential PET-MAD began 80 to 112 relaxations, of ordered and random arrangements and of changes to the lowest. Another learned potential also ranked the lowest, with short anneals. DFT relaxed up to 4 of each count, and a lower one may exist.", "reaction": "2 CH4(g) → CHC* + 3.5 H2(g)", "how_to_read": "A further copy's energy is the mean for those added since the row before. Structures have z from the clean slab's highest atom. Distances between copies leave out H. Only the last listed copy vibrates, with everything else still, and it needn't be a typical one.", "clean_face_in_rev-vdW-DF2": {"sides_Å": [[10.84, 0.0], [-2.71, 12.91]], "repeats_of_its_smallest_cell": 6, "work_function_eV": 4.3, "highest_atoms_Å": "Ti 2.71 0.00 -1.28; Ti 8.13 0.00 -1.28; Ti 5.42 4.30 -1.28; Ti 0.00 4.30 -1.28; Ti 2.71 8.61 -1.28; Ti 8.13 8.61 -1.28; Al 5.42 0.00 -1.10; Al 0.00 0.00 -1.10; Al 8.13 4.30 -1.10; Al 2.71 4.30 -1.10; Al 5.42 8.61 -1.10; Al 0.00 8.61 -1.10; Al 4.06 2.15 0.00; Al 9.49 2.15 0.00; Al 6.78 6.46 0.00; Al 1.36 6.46 0.00; Al 4.07 10.76 0.00; Al -1.36 10.76 0.00; Al 6.78 2.15 0.00; Al 1.35 2.15 0.00; Al -1.36 6.46 0.00; Al 4.07 6.46 0.00; Al 6.78 10.76 0.00; Al 1.36 10.76 0.00"}, "layers": [{"copies": 1, "per_nm²": 0.7, "each_further_copy_eV": {"rev-vdW-DF2": 2.94, "r²SCAN+rVV10": 3.3, "optB88-vdW": 2.88, "RPBE": 3.69, "range": "0.81 eV, 25% of their mean size (0.42 eV without RPBE)", "signs": "agree"}, "in_rev-vdW-DF2": {"copies_by_their_bonds": {"C to 2 Al and 1 Ti; C to 3 Al and 1 Ti": 1}, "bonds_to_the_slab_Å": {"C–Al": "2.00 to 2.32", "C–Ti": "2.08 to 2.35"}, "mean_bader_charge_e": -2.92, "work_function_eV": 4.2, "largest_move_of_a_slab_atom_Å": 0.36, "the_last_copy's_wavenumbers_cm-1": "277 352 367 422 492 744 996 1069 2956", "structure_Å": "C -1.30 4.36 0.24; C -0.27 5.23 0.80; H 0.18 4.94 1.76"}}, {"copies": 4, "per_nm²": 2.9, "mean_of_all_copies_eV": {"rev-vdW-DF2": 2.99, "r²SCAN+rVV10": 3.34, "optB88-vdW": 2.92, "RPBE": 3.72}, "in_rev-vdW-DF2": {"copies_by_their_bonds": {"C to 2 Al and 1 Ti (×2)": 2, "C to 2 Al and 1 Ti; C to 3 Al and 1 Ti": 1, "C to 1 Al and 1 Ti; C to 3 Al and 1 Ti": 1}, "bonds_to_the_slab_Å": {"C–Al": "1.94 to 2.17", "C–Ti": "2.08 to 2.48"}, "to_the_nearest_other_copy_Å": "3.10 to 3.80", "work_function_eV": 4.07, "largest_move_of_a_slab_atom_Å": 0.84, "the_last_copy_is_bonded": "C to 1 Al and 1 Ti; C to 3 Al and 1 Ti", "the_last_copy's_wavenumbers_cm-1": "205 317 455 507 558 699 1121 1152 2921", "structure_Å": "C 4.18 8.74 0.19; C 3.07 9.52 0.77; H 2.67 9.19 1.74; C 8.41 0.80 0.62; C 8.38 -0.63 1.01; H 7.76 -0.85 1.90; C 8.23 9.36 0.75; C 8.11 7.92 0.92; H 7.54 7.59 1.81; C 0.84 -0.59 0.21; C 1.40 0.50 0.94; H 1.87 0.31 1.93"}}, {"copies": 6, "per_nm²": 4.3, "mean_of_all_copies_eV": {"rev-vdW-DF2": 2.84, "r²SCAN+rVV10": 3.18, "optB88-vdW": 2.77, "RPBE": 3.6}, "in_rev-vdW-DF2": {"copies_by_their_bonds": {"C to 2 Al and 1 Ti (×2)": 2, "C to 2 Al and 1 Ti; C to 3 Al and 1 Ti": 1, "C to 3 Al; C to 4 Al and 1 Ti": 1, "C to 1 Al and 1 Ti; C to 2 Al and 1 Ti": 1, "C to 2 Al and 1 Ti; C to 4 Al and 1 Ti": 1}, "bonds_to_the_slab_Å": {"C–Al": "1.95 to 2.45", "C–Ti": "1.99 to 2.37"}, "to_the_nearest_other_copy_Å": "3.22 to 3.24", "work_function_eV": 4.0, "largest_move_of_a_slab_atom_Å": 1.74, "the_last_copy_is_bonded": "C to 2 Al and 1 Ti; C to 4 Al and 1 Ti", "the_last_copy's_wavenumbers_cm-1": "281 377 439 490 511 762 953 1063 2933", "structure_Å": "C 4.26 10.03 -0.41; C 3.15 10.19 0.61; H 3.27 9.57 1.52; C 5.50 13.94 0.69; C 5.58 12.55 1.11; H 6.38 12.28 1.83; C 4.21 0.08 0.18; C 5.05 0.75 1.25; H 4.56 0.83 2.25; C 5.82 5.26 0.64; C 5.69 3.92 1.06; H 4.97 3.69 1.87; C 7.78 9.72 0.57; C 7.95 8.35 1.05; H 7.21 7.97 1.78; C -1.60 5.80 -0.45; C -0.49 5.81 0.55; H -0.63 5.23 1.48"}}, {"copies": 7, "per_nm²": 5.0, "mean_of_all_copies_eV": {"rev-vdW-DF2": 2.86, "r²SCAN+rVV10": 3.2, "optB88-vdW": 2.78, "RPBE": 3.6}, "in_rev-vdW-DF2": {"copies_by_their_bonds": {"C to 2 Al and 1 Ti (×2)": 2, "C to 3 Al; C to 4 Al and 1 Ti": 1, "C to 2 Al and 1 Ti; C to 4 Al and 1 Ti": 1, "C to 1 Al and 1 Ti; C to 2 Al and 1 Ti": 1, "C to 2 Al and 1 Ti; C to 3 Al and 1 Ti": 1, "C to 1 Al; C to 3 Al": 1}, "bonds_to_the_slab_Å": {"C–Al": "1.95 to 2.55", "C–Ti": "1.99 to 2.37"}, "to_the_nearest_other_copy_Å": "3.17 to 3.26", "work_function_eV": 3.89, "largest_move_of_a_slab_atom_Å": 1.77, "the_last_copy_is_bonded": "C to 1 Al; C to 3 Al", "the_last_copy's_wavenumbers_cm-1": "175 217 274 388 467 515 846 1478 3038", "structure_Å": "C 8.19 1.06 0.70; C 8.29 -0.33 1.11; H 9.11 -0.59 1.82; C 4.14 0.07 0.19; C 5.01 0.75 1.24; H 4.54 0.83 2.24; C 7.65 9.69 0.52; C 7.85 8.32 0.95; H 7.24 7.96 1.80; C -1.66 5.85 -0.51; C -0.55 5.88 0.51; H -0.69 5.24 1.41; C 5.77 5.26 0.67; C 5.63 3.91 1.06; H 4.88 3.67 1.85; C 4.29 10.02 -0.43; C 3.20 10.20 0.58; H 3.30 9.59 1.50; C -0.09 10.05 1.38; C -0.19 9.09 2.27; H 0.28 8.95 3.25"}}, {"copies": 8, "per_nm²": 5.7, "mean_of_all_copies_eV": {"rev-vdW-DF2": 2.94, "r²SCAN+rVV10": 3.29, "optB88-vdW": 2.85, "RPBE": 3.7}, "in_rev-vdW-DF2": {"copies_by_their_bonds": {"C to 2 Al and 1 Ti (×2)": 4, "C to 2 Al and 1 Ti; C to 3 Al and 1 Ti": 2, "C to 1 Al and 1 Ti; C to 3 Al and 1 Ti": 1, "C to 2 Al; C to 3 Al and 1 Ti": 1}, "bonds_to_the_slab_Å": {"C–Al": "1.92 to 2.30", "C–Ti": "2.01 to 2.62"}, "to_the_nearest_other_copy_Å": "3.02 to 3.34", "work_function_eV": 3.96, "largest_move_of_a_slab_atom_Å": 0.85, "the_last_copy_is_bonded": "C to 2 Al and 1 Ti (×2)", "the_last_copy's_wavenumbers_cm-1": "275 379 403 442 480 560 1019 1126 2852", "structure_Å": "C 4.16 8.94 0.20; C 3.43 7.82 0.81; H 2.96 8.05 1.80; C 5.73 3.37 0.67; C 5.59 4.82 1.02; H 5.13 5.04 2.01; C 8.93 4.85 0.25; C 9.06 3.53 0.91; H 9.32 3.59 1.99; C 5.67 13.50 0.81; C 5.64 12.06 0.96; H 5.19 11.70 1.91; C 0.67 -0.66 0.23; C 0.82 0.56 1.03; H 1.03 0.42 2.10; C 1.96 5.02 0.30; C 1.40 3.99 1.13; H 0.97 4.24 2.10; C 1.58 12.66 0.38; C 2.42 11.78 1.19; H 2.32 11.82 2.28; C 8.07 7.77 0.77; C 8.05 9.18 1.04; H 7.41 9.51 1.89"}}, {"copies": 10, "per_nm²": 7.1, "mean_of_all_copies_eV": {"rev-vdW-DF2": 3.05, "r²SCAN+rVV10": 3.38, "optB88-vdW": 2.96, "RPBE": 3.8}, "in_rev-vdW-DF2": {"copies_by_their_bonds": {"C to 2 Al and 1 Ti (×2)": 4, "C to 2 Al and 1 Ti; C to 3 Al and 1 Ti": 2, "C to 1 Al and 1 Ti; C to 3 Al and 1 Ti": 1, "C to 2 Al; C to 4 Al": 1, "C to 1 Al; C to 2 Al": 1, "C to 1 Al and 1 Ti; C to 2 Al and 1 Ti": 1}, "bonds_to_the_slab_Å": {"C–Al": "1.93 to 2.43", "C–Ti": "2.08 to 2.59"}, "to_the_nearest_other_copy_Å": "2.74 to 3.19", "mean_bader_charge_e": -2.7, "work_function_eV": 3.7, "largest_move_of_a_slab_atom_Å": 0.88, "the_last_copy_is_bonded": "C to 1 Al and 1 Ti; C to 2 Al and 1 Ti", "the_last_copy's_wavenumbers_cm-1": "234 350 355 550 593 764 1092 1266 2945", "structure_Å": "C 1.95 5.10 0.28; C 1.02 4.38 1.03; H 0.74 4.57 2.08; C 8.93 4.93 0.24; C 9.04 3.57 0.82; H 9.38 3.56 1.88; C 7.99 9.32 0.70; C 7.95 7.92 0.94; H 7.46 7.60 1.88; C 0.28 9.00 0.58; C 0.17 7.84 1.49; H 0.20 8.00 2.57; C 4.34 8.84 0.16; C 3.50 7.83 0.79; H 3.07 8.13 1.77; C 5.87 3.59 0.64; C 5.68 5.02 0.95; H 5.20 5.25 1.93; C 5.60 13.57 0.80; C 5.44 12.14 1.05; H 4.73 11.90 1.87; C 2.85 2.56 1.97; C 3.79 2.75 2.74; H 4.55 2.93 3.49; C 0.76 0.60 0.22; C 0.75 -0.73 0.86; H 1.09 -0.74 1.92; C 1.64 13.35 0.26; C 1.17 12.34 1.09; H 0.71 12.58 2.06"}}, {"copies": 12, "per_nm²": 8.6, "mean_of_all_copies_eV": {"rev-vdW-DF2": 3.17, "r²SCAN+rVV10": 3.5, "optB88-vdW": 3.08, "RPBE": 3.9}, "in_rev-vdW-DF2": {"copies_by_their_bonds": {"C to 2 Al and 1 Ti (×2)": 3, "C to 3 Al and 1 Ti (×2)": 2, "C to 2 Al; C to 3 Al and 1 Ti": 2, "C to 2 Al": 2, "C to 2 Al and 1 Ti; C to 3 Al and 1 Ti": 1, "C to 2 Al and 1 Ti; C to 4 Al and 2 Ti": 1, "C to 1 Al; C to 2 Al": 1}, "bonds_to_the_slab_Å": {"C–Al": "1.92 to 2.55", "C–Ti": "2.02 to 2.59"}, "to_the_nearest_other_copy_Å": "2.83 to 3.11", "mean_bader_charge_e": -2.46, "work_function_eV": 3.11, "largest_move_of_a_slab_atom_Å": 1.53, "the_last_copy_is_bonded": "C to 2 Al; C to 3 Al and 1 Ti", "the_last_copy's_wavenumbers_cm-1": "322 375 407 493 552 653 1031 1180 2969", "structure_Å": "C 6.38 13.52 0.34; C 5.95 12.25 0.97; H 5.37 12.39 1.90; C 8.95 5.05 0.13; C 8.95 3.63 0.52; H 9.09 3.47 1.62; C 0.93 15.16 -0.65; C 1.66 13.98 0.03; H 1.20 13.48 0.93; C 3.04 11.17 1.73; C 2.02 11.28 2.43; H 1.21 11.38 3.13; C -1.55 13.57 0.18; C -1.57 12.22 0.78; H -1.24 12.18 1.84; C 8.38 9.37 0.75; C 8.25 8.00 1.01; H 7.65 7.73 1.91; C 1.53 4.76 0.19; C 0.90 3.73 0.98; H 0.41 4.06 1.92; C 4.28 8.84 0.14; C 3.52 7.80 0.81; H 3.08 8.07 1.78; C 0.71 9.02 0.31; C 0.50 7.88 1.24; H 0.47 8.08 2.32; C 6.78 1.90 1.94; C 6.68 1.66 3.14; H 6.56 1.44 4.19; C 3.46 2.54 2.43; C 3.16 2.57 3.63; H 2.85 2.62 4.65; C 5.62 4.47 0.62; C 6.02 5.51 1.49; H 6.05 5.46 2.59"}}, {"copies": 16, "per_nm²": 11.4, "mean_of_all_copies_eV": {"rev-vdW-DF2": 3.35, "r²SCAN+rVV10": 3.67, "optB88-vdW": 3.24, "RPBE": 4.07}, "in_rev-vdW-DF2": {"copies_by_their_bonds": {"C to 2 Al and 1 Ti; C to 3 Al and 1 Ti": 5, "C to 1 Al": 3, "C to 3 Al and 1 Ti (×2)": 3, "C to 2 Al; C to 3 Al and 1 Ti": 2, "C to 2 Al": 2, "C to 1 Al; C to 2 Al": 1}, "bonds_to_the_slab_Å": {"C–Al": "1.91 to 2.37", "C–Ti": "1.95 to 2.50"}, "to_the_nearest_other_copy_Å": "2.58 to 3.23", "mean_bader_charge_e": -2.14, "work_function_eV": 3.58, "largest_move_of_a_slab_atom_Å": 1.79, "the_last_copy_is_bonded": "C to 2 Al and 1 Ti; C to 3 Al and 1 Ti", "the_last_copy's_wavenumbers_cm-1": "305 376 466 589 662 826 1073 1149 2750", "structure_Å": "C 0.25 10.44 2.89; C 0.43 10.16 4.06; H 0.60 9.93 5.10; C -0.06 5.75 2.49; C 0.00 5.23 3.60; H 0.06 4.80 4.57; C 1.36 5.08 -0.13; C 1.34 3.67 0.33; H 1.22 3.71 1.45; C 4.20 0.84 0.02; C 4.28 -0.56 0.48; H 4.35 -0.60 1.59; C 4.10 3.99 0.48; C 3.75 4.94 1.49; H 3.41 4.58 2.47; C -1.45 13.57 0.14; C -1.27 12.37 0.90; H -0.96 12.58 1.95; C 9.33 5.12 -0.18; C 9.27 3.69 0.30; H 9.41 3.70 1.41; C 6.93 9.84 2.21; C 7.84 9.62 3.00; H 8.68 9.43 3.65; C 2.63 1.88 2.66; C 2.57 1.67 3.87; H 2.50 1.48 4.92; C 6.49 4.93 0.20; C 6.93 5.53 1.40; H 7.54 5.04 2.17; C 6.89 2.05 1.76; C 5.97 2.06 2.59; H 5.19 2.04 3.33; C 6.71 13.54 0.11; C 6.59 12.27 0.82; H 6.36 12.45 1.90; C 3.70 11.03 2.17; C 4.30 11.15 3.23; H 4.80 11.26 4.17; C 9.49 9.40 0.21; C 9.32 8.03 0.63; H 9.04 7.93 1.70; C 1.43 9.34 0.22; C 1.40 7.99 0.69; H 1.46 7.94 1.81; C 4.44 9.18 0.14; C 4.20 7.96 0.91; H 3.68 8.17 1.88"}}, {"copies": 18, "per_nm²": 12.9, "mean_of_all_copies_eV": {"rev-vdW-DF2": 3.53, "r²SCAN+rVV10": 3.87, "optB88-vdW": 3.4, "RPBE": 4.23}, "in_rev-vdW-DF2": {"copies_by_their_bonds": {"C to 1 Al; C to 2 Al": 3, "C to 2 Al": 3, "C to 2 Al and 1 Ti; C to 3 Al and 1 Ti": 3, "C to 1 Al": 3, "C to 2 Al; C to 3 Al and 1 Ti": 2, "C to 3 Al and 1 Ti; C to 4 Al and 1 Ti": 1, "C to 2 Al and 1 Ti; C to 3 Al and 2 Ti": 1, "C to 3 Al; C to 3 Al and 1 Ti": 1, "C to 2 Al and 1 Ti (×2)": 1}, "bonds_to_the_slab_Å": {"C–Al": "1.92 to 2.53", "C–Ti": "1.98 to 2.40"}, "to_the_nearest_other_copy_Å": "2.48 to 3.20", "work_function_eV": 3.13, "largest_move_of_a_slab_atom_Å": 1.67, "the_last_copy_is_bonded": "C to 1 Al", "the_last_copy's_wavenumbers_cm-1": "110 133 243 314 366 618 651 2004 3351", "structure_Å": "C -0.70 10.59 2.68; C -1.57 10.93 3.48; H -2.38 11.11 4.17; C 2.06 6.55 1.86; C 2.99 6.67 2.68; H 3.65 6.75 3.53; C 1.53 10.10 -0.27; C 1.01 8.72 0.22; H 0.95 8.57 1.32; C 7.27 6.08 1.70; C 7.67 5.88 2.85; H 8.08 5.72 3.83; C -0.81 5.81 -0.37; C -1.33 4.54 0.17; H -1.54 4.49 1.25; C 2.40 10.37 2.62; C 2.89 10.28 3.74; H 3.36 10.22 4.70; C 9.18 10.58 -0.65; C 8.11 10.21 0.37; H 8.43 9.56 1.21; C 1.71 4.09 0.22; C 2.34 3.64 1.35; H 2.09 4.08 2.32; C 5.99 10.37 2.47; C 6.05 9.90 3.60; H 6.11 9.45 4.57; C 0.57 2.00 1.92; C 0.23 2.30 3.06; H -0.14 2.52 4.05; C 4.15 8.66 0.18; C 5.46 8.06 0.54; H 5.99 8.47 1.41; C 8.23 2.43 1.76; C 7.39 2.25 2.63; H 6.61 2.09 3.37; C 3.32 0.88 0.23; C 2.85 -0.21 1.15; H 2.48 0.19 2.13; C 6.81 13.10 0.28; C 7.41 12.83 1.52; H 6.89 13.11 2.45; C 4.65 4.99 0.15; C 5.25 3.79 0.84; H 5.92 4.12 1.66; C 4.19 1.77 3.29; C 4.32 1.39 4.44; H 4.41 1.04 5.45; C 3.69 13.30 0.09; C 4.21 12.17 0.79; H 4.69 12.41 1.77; C -0.91 7.51 2.41; C -0.35 7.63 3.49; H 0.16 7.77 4.42"}}], "denser_layers": "With 19 copies PET-MAD's relaxations left no such layer: two copies came within bonding distance (28 starts); one of the slab's atoms left its site (4 starts). DFT didn't try that count. So the last row is where the search ended, and a real layer may saturate before or after it.", "unevenness": "In rev-vdW-DF2 these counts lie above patches of a thinner and a denser layer: 4 (0.61 eV a cell). Either the copies gather into islands, or the denser layer rebuilds the face, or the cell or the search missed a lower arrangement.", "lower_structures": ["In rev-vdW-DF2, with 18 in the cell, a start in which two copies came within bonding distance ended 1.19 eV a cell lower, so that layer is at best metastable."], "doubts": ["Some of these results are doubtful; see the notes after them."], "notes_on_the_results": {"doubts": ["With 4, 6, 7, 8, 10, 12, 16, 18 in the cell, atoms of the slab move by up to 1.8 Å, which the listed structures don't show. So those energies include a lifting of atoms or a rebuilding of the face, which wasn't searched for itself. They can lie several eV a cell above the lowest, so no further copy's energy is listed between such a row and the next."]}, "run_times": ["a search for a fragment's layers with the learned potential PET-MAD (156 atoms): 5,447 s on 16 vCPUs (AMD EPYC).", "anneals by molecular dynamics, and relaxations with a learned potential, and not DFT, 9 runs (87 to 138 atoms): 96 to 137 s each on one shared H100.", "relaxations with a learned potential, and not DFT, 9 runs (87 to 138 atoms): 2 to 5 s each on one shared H100.", "rev-vdW-DF2 relaxation of a slab in our DFT code, 37 runs (84 to 138 atoms): 22 to 618 s each on 16 vCPUs (AMD EPYC, Intel Xeon).", "rev-vdW-DF2 single point on a slab in our DFT code, with a search for lower electronic states, 11 runs (84 to 138 atoms): 15 to 518 s each on 16 vCPUs (AMD EPYC).", "r²SCAN+rVV10 single point on a slab in our DFT code, with a search for lower electronic states, 10 runs (84 to 138 atoms): 85 to 342 s each on 16 vCPUs (AMD EPYC, Intel Xeon).", "optB88-vdW single point on a slab in our DFT code, with a search for lower electronic states, 10 runs (84 to 138 atoms): 29 to 198 s each on 16 vCPUs (AMD EPYC, Intel Xeon).", "RPBE single point on a slab in our DFT code, with a search for lower electronic states, 10 runs (84 to 138 atoms): 21 to 56 s each on 16 vCPUs (AMD EPYC).", "rev-vdW-DF2 force constants of an adsorbate by finite differences in our DFT code, 9 runs (87 to 138 atoms): 290 to 401 s each on 16 vCPUs (AMD EPYC)."]}